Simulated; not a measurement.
{"formula": "ScZr2Rh2", "space_group": "Cmcm", "property": "electric field gradients and quadrupole couplings", "method": {"name": "r²SCAN", "program": "dft", "known_error": "In our tests on 74 crystals, none a known magnet or with a U, 83 quadrupole couplings lay typically 10% from the measured ones, but small ones can be far off, and in four salts with nearly degenerate d orbitals Fe's Mössbauer splittings were mostly 1.6 to 3 times too large."}, "notes": ["The gradients are for atoms at rest. Vzz is the tensor's principal value of largest size. A coupling is the size of eQVzz/h, for the isotope's tabulated quadrupole moment Q (Stone, IAEA, INDC(NDS)-0833, 2021). A site's number counts its element's sites in the structure's order.", "The gradients are those of the magnetic state, whose order, uneven filling of the orbitals or slight distortion can give a site a gradient or an asymmetry that the structure's symmetry forbids. Where it makes a site's atoms differ, the largest is given. An NQR line leaves out the hyperfine field of that order, which would split it."], "caution": "Some of these results are doubtful; see the notes after them.", "structure": {"cell": {"a": 3.38, "b": 23.328, "c": 4.644}, "sites": [["Sc", "4c", 0, 0.1435, 0.25], ["Zr", "4c", 0, 0.7583, 0.25], ["Zr", "4c", 0, 0.9504, 0.25], ["Rh", "4c", 0, 0.3572, 0.25], ["Rh", "4c", 0, 0.5458, 0.25]], "relaxed_in": "r²SCAN", "starting_structure": "a calculated one from the Alexandria database"}, "values": {"sites": {"Sc": {"Vzz_1e21_V_per_m2": -0.76, "asymmetry": 0.44, "Vzz_axis": "along c", "isotope": "45Sc", "quadrupole_coupling_size_MHz": 4.05, "highest_NQR_line_MHz": 0.85}, "Zr1": {"Vzz_1e21_V_per_m2": 9.74, "asymmetry": 0.18, "isotope": "91Zr", "quadrupole_coupling_size_MHz": 41.4, "highest_NQR_line_MHz": 12.3}, "Zr2": {"Vzz_1e21_V_per_m2": -2.39, "asymmetry": 0.43, "isotope": "91Zr", "quadrupole_coupling_size_MHz": 10.2, "highest_NQR_line_MHz": 2.94}, "Rh1": {"Vzz_1e21_V_per_m2": -2.6, "asymmetry": 0.75}, "Rh2": {"Vzz_1e21_V_per_m2": 2.91, "asymmetry": 0.84}}}, "ground_state": {"method": "r²SCAN", "program": "dft", "energy_above_hull_meV_per_atom": 65, "magnetic_order": "ferromagnetic", "kind_of_order_is_decided_in_this_method": false}, "notes_on_the_results": {"notes": ["At Zr1, Zr2, Rh1 and Rh2, a coarser mesh of k-points may change the gradient by up to a quarter, or by 0.04 × 10²¹ V/m² where it is small.", "Where the asymmetry is near 1, Vzz's sign and axis say little.", "The remaining notes are on the crystal's structure and ground state.", "The magnetic order is undecided, since the lowest states are too close to rank with confidence. DFT often gives a metal weak moments that the real one lacks, so this one's may not be real."]}, "run_times": {"this_property": ["r²SCAN single point with electric field gradients, 2 runs (10 atoms, spin-polarised): 99 s (1,120 k-points) and 3.0 min (2,250 k-points) on 16 vCPUs (Intel Xeon)."]}}